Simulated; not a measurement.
{"formula": "ZnMo2O7", "space_group": "P2_1", "property": "infrared spectrum", "method": {"name": "r²SCAN, from the harmonic vibrations at Γ and the Born charges", "program": "dft", "known_error": "In our tests of r²SCAN on 200 measured infrared and Raman lines of 41 crystals, half of the frequencies were within 1.6% and nine in ten within 7%, soft ones worst, but no intensity was compared with a measurement."}, "notes": ["By symmetry, the optical modes are 29A + 28B, seen in both Raman and infrared spectra.", "Only a few kinds of bond are examined in naming a mode's motion, so it may also stretch others.", "The lines are at their harmonic, transverse frequencies. Stability away from Γ wasn't calculated. Intensities are areas, averaged over directions and for a mole of the formula as it's written. A relative one has the largest as 100. Brackets give the direction of the field that is absorbed. Only the main shares of the kinetic energy are given.", "The remaining notes are on the crystal's structure and ground state.", "In a wide-gap oxide of Ti, V, Nb, Ta, Mo or W, the gap in r²SCAN is typically 0 to 15% below the measured edge of absorption, by our tests."], "caution": "The crystal's structure or ground state is in some doubt; see the notes after the results.", "structure": {"cell": {"a": 5.778, "b": 6.859, "c": 8.021, "beta": 109.59}, "sites": [["Zn", "2a", -0.1157, 0, 0.1164], ["Mo", "2a", 0.0175, 0.5234, 0.289], ["Mo", "2a", 0.5367, 0.4662, 0.714], ["O", "2a", 0.02, 0.4342, 0.0816], ["O", "2a", 0.1997, 0.0982, 0.2811], ["O", "2a", 0.1888, 0.8834, 0.6582], ["O", "2a", 0.1098, 0.2589, 0.7372], ["O", "2a", 0.304, 0.491, 0.4921], ["O", "2a", 0.3637, 0.7299, 0.2418], ["O", "2a", 0.4374, 0.5592, 0.8848]], "relaxed_in": "r²SCAN", "starting_structure": "a calculated one from the Materials Project"}, "values": {"infrared_active_lines": 57, "strongest_line_cm-1": 779, "its_intensity_km_per_mol": 3085, "total_intensity_km_per_mol": 7909, "highest_polar_longitudinal_frequency_cm-1": 1011, "lines": [{"frequency_cm-1": 41, "symmetry": "B (⊥ b)", "relative_intensity": 0, "raman_active": true, "kinetic_energy": "O 52%, Zn 40%"}, {"frequency_cm-1": 52, "symmetry": "A (∥ b)", "relative_intensity": 0, "raman_active": true, "kinetic_energy": "Mo 48%, O 28%, Zn 24%", "motion": "shifts Mo₂O₇ groups"}, {"frequency_cm-1": 70, "symmetry": "A (∥ b)", "relative_intensity": 0, "raman_active": true, "kinetic_energy": "Zn 46%, Mo 29%, O 25%"}, {"frequency_cm-1": 71, "symmetry": "B (⊥ b)", "relative_intensity": 0, "raman_active": true, "kinetic_energy": "Mo 51%, O 43%", "motion": "turns Mo₂O₇ groups"}, {"frequency_cm-1": 80, "symmetry": "B (⊥ b)", "relative_intensity": 1, "raman_active": true, "kinetic_energy": "Mo 41%, O 31%, Zn 29%"}, {"frequency_cm-1": 86, "symmetry": "A (∥ b)", "relative_intensity": 2, "raman_active": true, "kinetic_energy": "Mo 50%, Zn 31%, O 19%"}, {"frequency_cm-1": 98, "symmetry": "A (∥ b)", "relative_intensity": 0, "raman_active": true, "kinetic_energy": "Mo 41%, O 31%, Zn 28%"}, {"frequency_cm-1": 103, "symmetry": "B (⊥ b)", "relative_intensity": 0, "raman_active": true, "kinetic_energy": "Mo 59%, O 38%", "motion": "shifts Mo₂O₇ groups"}, {"frequency_cm-1": 108, "symmetry": "A (∥ b)", "relative_intensity": 0, "raman_active": true, "kinetic_energy": "O 79%"}, {"frequency_cm-1": 121, "symmetry": "A (∥ b)", "relative_intensity": 0, "raman_active": true, "kinetic_energy": "O 50%, Mo 43%", "motion": "turns Mo₂O₇ groups"}, {"frequency_cm-1": 126, "symmetry": "B (⊥ b)", "relative_intensity": 0, "raman_active": true, "kinetic_energy": "O 46%, Zn 30%, Mo 23%"}, {"frequency_cm-1": 143, "symmetry": "B (⊥ b)", "relative_intensity": 0, "raman_active": true, "kinetic_energy": "O 67%, Zn 22%", "motion": "bends Mo₂O₇ groups"}, {"frequency_cm-1": 159, "symmetry": "A (∥ b)", "relative_intensity": 1, "raman_active": true, "kinetic_energy": "O 48%, Zn 26%, Mo 26%"}, {"frequency_cm-1": 160, "symmetry": "B (⊥ b)", "relative_intensity": 2, "raman_active": true, "kinetic_energy": "O 68%, Zn 18%", "motion": "bends Mo₂O₇ groups"}, {"frequency_cm-1": 172, "symmetry": "A (∥ b)", "relative_intensity": 0, "raman_active": true, "kinetic_energy": "O 70%, Mo 20%", "motion": "bends Mo₂O₇ groups"}, {"frequency_cm-1": 182, "symmetry": "A (∥ b)", "relative_intensity": 0, "raman_active": true, "kinetic_energy": "O 77%, Mo 16%", "motion": "bends Mo₂O₇ groups"}, {"frequency_cm-1": 188, "symmetry": "B (⊥ b)", "relative_intensity": 0, "raman_active": true, "kinetic_energy": "O 69%, Zn 16%, Mo 15%", "motion": "bends Mo₂O₇ groups"}, {"frequency_cm-1": 194, "symmetry": "B (⊥ b)", "relative_intensity": 0, "raman_active": true, "kinetic_energy": "O 70%, Zn 16%", "motion": "bends Mo₂O₇ groups"}, {"frequency_cm-1": 202, "symmetry": "A (∥ b)", "relative_intensity": 0, "raman_active": true, "kinetic_energy": "O 66%, Mo 21%", "motion": "bends Mo₂O₇ groups"}, {"frequency_cm-1": 207, "symmetry": "A (∥ b)", "relative_intensity": 0, "raman_active": true, "kinetic_energy": "O 79%, Mo 16%", "motion": "bends Mo₂O₇ groups"}, {"frequency_cm-1": 219, "symmetry": "A (∥ b)", "relative_intensity": 0, "raman_active": true, "kinetic_energy": "O 82%", "motion": "bends Mo₂O₇ groups"}, {"frequency_cm-1": 234, "symmetry": "B (⊥ b)", "relative_intensity": 1, "raman_active": true, "kinetic_energy": "O 78%, Zn 18%"}, {"frequency_cm-1": 240, "symmetry": "B (⊥ b)", "relative_intensity": 0, "raman_active": true, "kinetic_energy": "O 82%, Mo 16%", "motion": "bends Mo₂O₇ groups"}, {"frequency_cm-1": 257, "symmetry": "A (∥ b)", "relative_intensity": 0, "raman_active": true, "kinetic_energy": "O 72%, Zn 22%", "motion": "bends Mo₂O₇ groups"}, {"frequency_cm-1": 257, "symmetry": "B (⊥ b)", "relative_intensity": 1, "raman_active": true, "kinetic_energy": "O 66%, Zn 22%"}, {"frequency_cm-1": 269, "symmetry": "A (∥ b)", "relative_intensity": 1, "raman_active": true, "kinetic_energy": "O 86%", "motion": "bends Mo₂O₇ groups"}, {"frequency_cm-1": 277, "symmetry": "A (∥ b)", "relative_intensity": 0, "raman_active": true, "kinetic_energy": "O 95%", "motion": "bends Mo₂O₇ groups"}, {"frequency_cm-1": 277, "symmetry": "B (⊥ b)", "relative_intensity": 0, "raman_active": true, "kinetic_energy": "O 85%", "motion": "bends Mo₂O₇ groups"}, {"frequency_cm-1": 291, "symmetry": "B (⊥ b)", "relative_intensity": 0, "raman_active": true, "kinetic_energy": "O 79%", "motion": "bends Mo₂O₇ groups"}, {"frequency_cm-1": 304, "symmetry": "A (∥ b)", "relative_intensity": 0, "raman_active": true, "kinetic_energy": "O 88%", "motion": "bends Mo₂O₇ groups"}, {"frequency_cm-1": 306, "symmetry": "B (⊥ b)", "relative_intensity": 2, "raman_active": true, "kinetic_energy": "O 88%", "motion": "bends Mo₂O₇ groups"}, {"frequency_cm-1": 340, "symmetry": "A (∥ b)", "relative_intensity": 0, "raman_active": true, "kinetic_energy": "O 89%", "motion": "bends Mo₂O₇ groups"}, {"frequency_cm-1": 343, "symmetry": "B (⊥ b)", "relative_intensity": 4, "raman_active": true, "kinetic_energy": "O 87%", "motion": "bends Mo₂O₇ groups"}, {"frequency_cm-1": 348, "symmetry": "A (∥ b)", "relative_intensity": 2, "raman_active": true, "kinetic_energy": "O 70%, Mo 26%", "motion": "bends Mo₂O₇ groups"}, {"frequency_cm-1": 370, "symmetry": "B (⊥ b)", "relative_intensity": 2, "raman_active": true, "kinetic_energy": "O 64%, Mo 35%"}, {"frequency_cm-1": 396, "symmetry": "B (⊥ b)", "relative_intensity": 2, "raman_active": true, "kinetic_energy": "O 88%", "motion": "bends Mo₂O₇ groups"}, {"frequency_cm-1": 398, "symmetry": "A (∥ b)", "relative_intensity": 0, "raman_active": true, "kinetic_energy": "O 86%", "motion": "bends Mo₂O₇ groups"}, {"frequency_cm-1": 422, "symmetry": "A (∥ b)", "relative_intensity": 0, "raman_active": true, "kinetic_energy": "O 70%, Mo 25%", "motion": "bends Mo₂O₇ groups"}, {"frequency_cm-1": 424, "symmetry": "B (⊥ b)", "relative_intensity": 0, "raman_active": true, "kinetic_energy": "O 72%, Mo 21%", "motion": "bends Mo₂O₇ groups"}, {"frequency_cm-1": 432, "symmetry": "B (⊥ b)", "relative_intensity": 1, "raman_active": true, "kinetic_energy": "O 81%", "motion": "bends Mo₂O₇ groups"}, {"frequency_cm-1": 433, "symmetry": "A (∥ b)", "relative_intensity": 1, "raman_active": true, "kinetic_energy": "O 83%", "motion": "bends Mo₂O₇ groups"}, {"frequency_cm-1": 481, "symmetry": "B (⊥ b)", "relative_intensity": 3, "raman_active": true, "kinetic_energy": "O 80%", "motion": "bends Mo₂O₇ groups"}, {"frequency_cm-1": 481, "symmetry": "A (∥ b)", "relative_intensity": 1, "raman_active": true, "kinetic_energy": "O 76%, Zn 15%", "motion": "bends Mo₂O₇ groups"}, {"frequency_cm-1": 743, "symmetry": "A (∥ b)", "relative_intensity": 2, "raman_active": true, "kinetic_energy": "O 84%, Mo 16%", "motion": "stretches Mo–O antisymmetrically"}, {"frequency_cm-1": 779, "symmetry": "B (⊥ b)", "relative_intensity": 100, "raman_active": true, "kinetic_energy": "O 84%, Mo 16%", "motion": "stretches Mo–O antisymmetrically"}, {"frequency_cm-1": 814, "symmetry": "A (∥ b)", "relative_intensity": 18, "raman_active": true, "kinetic_energy": "O 82%, Mo 18%", "motion": "stretches Mo–O antisymmetrically"}, {"frequency_cm-1": 821, "symmetry": "B (⊥ b)", "relative_intensity": 38, "raman_active": true, "kinetic_energy": "O 81%, Mo 19%", "motion": "stretches Mo–O antisymmetrically"}, {"frequency_cm-1": 837, "symmetry": "A (∥ b)", "relative_intensity": 12, "raman_active": true, "kinetic_energy": "O 80%, Mo 20%", "motion": "stretches Mo–O antisymmetrically"}, {"frequency_cm-1": 872, "symmetry": "A (∥ b)", "relative_intensity": 16, "raman_active": true, "kinetic_energy": "O 83%, Mo 17%", "motion": "stretches Mo–O antisymmetrically"}, {"frequency_cm-1": 874, "symmetry": "B (⊥ b)", "relative_intensity": 7, "raman_active": true, "kinetic_energy": "O 82%, Mo 18%", "motion": "stretches Mo–O antisymmetrically"}, {"frequency_cm-1": 890, "symmetry": "B (⊥ b)", "relative_intensity": 2, "raman_active": true, "kinetic_energy": "O 86%", "motion": "stretches Mo–O antisymmetrically"}, {"frequency_cm-1": 914, "symmetry": "B (⊥ b)", "relative_intensity": 16, "raman_active": true, "kinetic_energy": "O 87%", "motion": "stretches Mo–O antisymmetrically"}, {"frequency_cm-1": 923, "symmetry": "A (∥ b)", "relative_intensity": 3, "raman_active": true, "kinetic_energy": "O 87%", "motion": "stretches Mo–O"}, {"frequency_cm-1": 953, "symmetry": "A (∥ b)", "relative_intensity": 5, "raman_active": true, "kinetic_energy": "O 94%", "motion": "stretches Mo–O"}, {"frequency_cm-1": 958, "symmetry": "B (⊥ b)", "relative_intensity": 0, "raman_active": true, "kinetic_energy": "O 95%", "motion": "stretches Mo–O"}, {"frequency_cm-1": 999, "symmetry": "A (∥ b)", "relative_intensity": 0, "raman_active": true, "kinetic_energy": "O 92%", "motion": "stretches Mo–O"}, {"frequency_cm-1": 1003, "symmetry": "B (⊥ b)", "relative_intensity": 2, "raman_active": true, "kinetic_energy": "O 90%", "motion": "stretches Mo–O"}]}, "ground_state": {"method": "r²SCAN", "program": "dft", "energy_above_hull_meV_per_atom": 70, "magnetic_order": "none"}, "notes_on_the_results": {"notes": ["The Born charges, as means over directions and each element's atoms, are 2.49 for Zn, 4.65 for Mo and −1.68 for O. A line's dipole needn't follow from the mean Born charges, since their principal values run from 3.80 to 5.56 for Mo and from −5.68 to −0.54 for O.", "The remaining notes are on the crystal's structure and ground state.", "The crystal's relaxation moved far from the starting structure."]}, "run_times": {"this_property": ["r²SCAN DFPT Γ-point phonons, permittivity and Born charges with their ground state (20 atoms, 36 k-points, further k-points of its own for the field's response): 76 s on 16 vCPUs (AMD EPYC)."]}}